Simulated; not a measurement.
{"formula": "Sr3Mn2RhO9", "space_group": "P-3m1", "property": "magnetocrystalline anisotropy and orbital moments", "method": {"name": "r²SCAN with spin–orbit coupling, by second variation with a local stand-in for r²SCAN's exchange–correlation kernel in the spins' response", "program": "dft", "known_error": "On 20 ferromagnetic metals in our tests, given their measured structures and orders, it had the measured easy direction for 15 and the anisotropy constant within a factor of two for 10, but another order can reverse its sign."}, "notes": ["These values belong to the calculated collinear order, which may well not be the real one, and another order would have others.", "The finest k-mesh has 2,304 points, with 102 empty bands and a smearing of 0.1 eV.", "An element's sites are numbered as they come in the structure.", "The remaining notes are on the crystal's structure and ground state.", "r²SCAN+U can choose the wrong magnetic order, or give one to a crystal that really has none."], "caution": "The crystal's structure or ground state is in some doubt; see the notes after the results.", "structure": {"cell": {"a": 5.45, "c": 6.689}, "sites": [["Sr", "1a", 0, 0, 0], ["Sr", "2d", "1/3", "2/3", 0.3311], ["Mn", "2d", "1/3", "2/3", 0.8385], ["Rh", "1b", 0, 0, 0.5], ["O", "3e", 0.5, 0, 0], ["O", "6i", 0.1699, 0.8301, 0.6702]], "relaxed_in": "r²SCAN+U (U = 1.7 eV on Mn)", "starting_structure": "a calculated one from the Alexandria database"}, "values": {"anisotropy_constant_MJ_per_m3": null}, "ground_state": {"method": "r²SCAN+U", "program": "dft", "energy_above_hull_meV_per_atom": 56, "magnetic_order": "ferromagnetic"}, "notes_on_the_results": {"notes": ["None of the figures below is given as a value, since it is an oxide or a halide that comes out as a metal, which is often false and then spoils the anisotropy.", "Spin–orbit coupling is added to the collinear state by second variation. In r²SCAN the spin moments within atomic spheres are Mn 2.53, Rh 0.73, O1 0.07, O2 0.12 μB. This calculation leaves out the U, so its moments and gap differ from the ground state's. The net spin moment gives μ₀M = 0.52 T. The magnetic atoms are taken to be those of Mn and Rh.", "The easy axis comes out as c. Spins at right angles to it, along a, cost 0.174 meV per magnetic atom more, so K = 0.49 MJ/m³, to within about 0.13 from the k-points and their smearing.", "Orbital moments within atomic spheres, in second variation, with the spins along c and then along a, and positive where parallel to the atom's spin: Mn −0.011 and −0.011; Rh 0.074 and 0.057; O2 0.007 and 0.007 μB.", "The remaining notes are on the crystal's structure and ground state.", "The crystal comes out as a metal with its U, which suits insulators: a U favours moments, and an order of charges or orbitals that would open a gap can be missed.", "The ground state leaves out spin–orbit coupling, which is strong on Rh, and can change or remove the moments, and with them the order and any gap."]}, "run_times": {"this_property": ["r²SCAN single point with force-theorem magnetic anisotropy, 2 runs (15 atoms, 288 k-points, spin-polarised): 36 s and 1.8 min (2,304-point k-mesh for the non-self-consistent bands) on 16 vCPUs (AMD EPYC).", "pymatgen, Ewald sums of magnetic dipoles: 1 s on 4 vCPUs (AMD EPYC).", "Together these used 39 vCPU-minutes."]}}